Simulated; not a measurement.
{"formula": "Ba2ZnSb2", "space_group": "Cmc2_1", "property": "spin–orbit splittings at the band edges", "method": {"name": "r²SCAN with spin–orbit coupling", "program": "dft", "known_error": "In our tests on 11 semiconductors with no atom heavier than tellurium, r²SCAN's split-off energies were typically 5% under the measured ones (in Carrier and Wei, arXiv:cond-mat/0403409), while its gaps are usually too narrow, and its spin splittings have had only one test against measurement (Sakano et al., arXiv:1205.3005)."}, "notes": ["The bands, and so the gap, were made self-consistent with spin–orbit coupling, with no atom moved.", "Coordinates of k are in the reciprocal axes of the conventional cell.", "The remaining notes are on the crystal's structure and ground state.", "Without spin–orbit coupling, a narrow gap in r²SCAN+rVV10 of a compound of Sb, Te, Hg or Tl can be too wide as well as too narrow.", "With spin–orbit coupling a gap in r²SCAN+rVV10 is usually too narrow, so it needn't be nearer the real one than the gap without."], "structure": {"cell": {"a": 4.772, "b": 17.942, "c": 8.403}, "sites": [["Ba", "4a", 0, 0.0328, 0], ["Ba", "4a", 0, 0.2096, 0.3168], ["Zn", "4a", 0, 0.4134, 0.1423], ["Sb", "4a", 0, 0.1607, 0.7083], ["Sb", "4a", 0, 0.4373, 0.7944]], "relaxed_in": "r²SCAN+rVV10", "starting_structure": "a calculated one from the Alexandria database"}, "values": {"r²SCAN_gap_without_the_coupling_eV": 0.59, "r²SCAN_gap_with_the_coupling_eV": 0.48, "valence_top_at": "near k = (0, 0.04, 0)", "conduction_bottom_at": "near k = (0, 0.04, 0)", "valence_split_off_energy_eV": 0.46, "valence_spin_splitting_meV": 15, "valence_spin_splitting_coefficient_α_eV_Å": 0.51, "conduction_spin_splitting_meV": 12, "conduction_spin_splitting_coefficient_α_eV_Å": 0.41}, "ground_state": {"method": "r²SCAN+rVV10", "program": "dft", "energy_above_hull_meV_per_atom": 61, "magnetic_order": "none"}, "notes_on_the_results": {"notes": ["Without the coupling, the valence edge at Γ has three levels within 263 meV. With it, the second pair of levels there lies 207 meV lower than the first, and the third 602 meV lower. That fits one threefold level which the crystal field has split, with a split-off energy of 462 meV, though the levels' orbitals weren't examined.", "Without the coupling, the conduction edge isn't a threefold level that lies clear of the other bands, so it gets no split-off energy.", "Spins at the valence edge: the band's two branches lie 15 meV apart. The edge lies 0.015 Å⁻¹ from Γ, where time reversal makes them meet, and 4.1 meV higher than the band there. Near Γ they part by 2αk, with a linear coefficient α of 0.51 eV Å along [0 1 0], 0.17 along [1 0 0], and next to nothing at right angles to both. The spins circle round the point at right angles to k, in Rashba's pattern. Their component along any one axis makes up at most 85% of their squared length, with each direction of k weighted by its splitting squared. Rashba's pattern makes up 86% of the spins' squared length, with the same weights.", "Spins at the conduction edge: the band's two branches lie 12 meV apart. The edge lies 0.015 Å⁻¹ from Γ, where time reversal makes them meet, and 1.3 meV lower than the band there. Near Γ they part by 2αk, with a linear coefficient α of 0.41 eV Å along [0 1 0], 0.18 along [1 0 0], and next to nothing at right angles to both. The spins circle round the point at right angles to k, in Rashba's pattern. Their component along any one axis makes up at most 82% of their squared length, with each direction of k weighted by its splitting squared. Rashba's pattern makes up 88% of the spins' squared length, with the same weights.", "The remaining notes are on the crystal's structure and ground state.", "The crystal lies 61 meV per atom above another structure of this formula, a measured one (COD 4315626) in space group Ibam."]}, "run_times": {"this_property": ["r²SCAN single point, 2 runs (10 atoms): 11 s (24 k-points) and 26 s (144 k-points) on 4 vCPUs (Intel Xeon).", "r²SCAN single point with band energies (10 atoms, 80 k-points, bands at 102 k-points): 18 s on 16 vCPUs (AMD EPYC).", "r²SCAN single point with band energies (10 atoms, 80 k-points, bands at 16 k-points): 24 s on 4 vCPUs (Intel Xeon).", "r²SCAN+SOC single point with band energies (10 atoms, 48 k-points, with a search for the band edges over many further k-points): 60 s on 16 vCPUs (Intel Xeon).", "Together these used 25 vCPU-minutes."]}}